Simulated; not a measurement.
{"formula": "LaCu5Ga7", "space_group": "Imm2", "property": "plasma frequency and Fermi velocity", "method": {"name": "r²SCAN", "program": "The DFT code and BoltzTraP2 26.3.1", "known_error": "In our tests on 28 metals, its plasma frequencies missed the measured ones by 13% in the median and were mostly too high, most of all in the magnets Fe and FeSn, at 1.7 and 2.6 times the measured."}, "notes": ["BoltzTraP2 interpolated the bands from 1245 irreducible k-points. The sums over the Fermi surface are at 300 K, without spin–orbit coupling. The plasma frequency is Drude's, unscreened. All electrons are taken to have one mean free path λ, which isn't calculated. Correlations that make electrons heavier are left out."], "structure": {"cell": {"a": 5.177, "b": 8.83, "c": 8.691}, "sites": [["La", "2a", 0, 0, 0], ["Cu", "2b", 0, 0.5, 0.2697], ["Cu", "8e", 0.2478, 0.2502, 0.7482], ["Ga", "2a", 0, 0, 0.3526], ["Ga", "2a", 0, 0, 0.6508], ["Ga", "2b", 0, 0.5, 0.7323], ["Ga", "4d", 0, 0.2874, 0.4921], ["Ga", "4d", 0, 0.3501, 0.0098]], "relaxed_in": "r²SCAN", "starting_structure": "a calculated one from the Alexandria database"}, "values": {"plasma_frequency_eV": 4.96, "rms_fermi_velocity_1e5_m_per_s": 7.8, "resistivity_times_mean_free_path_1e-16_ohm_m2": 16.3, "lowest_plasma_frequency_eV": 4.72, "highest_plasma_frequency_eV": 5.27, "resistivity_times_mean_free_path_along_best_axis_1e-16_ohm_m2": 14.3, "resistivity_times_mean_free_path_along_worst_axis_1e-16_ohm_m2": 17.9}, "ground_state": {"method": "r²SCAN", "program": "dft", "energy_above_hull_meV_per_atom": 46, "magnetic_order": "none"}, "notes_on_the_results": {"notes": ["The plasma frequency is 5.27 eV along a, 4.88 along c and 4.72 along b, with a root mean square of 4.96. On their own k-mesh, these sums have 0.24 states per eV and atom at the Fermi level.", "The resistivity times λ is 14.3 × 10⁻¹⁶ Ω m² along a, 17.0 along b and 17.9 along c, with a harmonic mean of 16.3."]}, "run_times": {"this_property": ["r²SCAN single point with band energies, 8 runs (13 atoms, 256 k-points): from 15 s (bands at 71 k-points) to 51 s (bands at 623 k-points) on 16 vCPUs (AMD EPYC), summing to 4.9 min.", "BoltzTraP2, band interpolation and Boltzmann transport, 4 runs (13 atoms): from 6 s (5 bands, 71 irreducible k-points) to 12 s (6 bands, 1,245 irreducible k-points) on 4 vCPUs (AMD EPYC), summing to 31 s.", "Together these used 80 vCPU-minutes."]}}